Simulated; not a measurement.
{"formula": "TaN", "space_group": "P-6m2", "property": "dilute substitutional solute", "of": {"solute": "Rh"}, "method": {"name": "r²SCAN supercell, relaxed in a fixed cell and corrected for its strain", "program": "dft", "known_error": "In pure non-magnetic metals, plain r²SCAN missed 22 measured heats of solution by 0.13 eV on average and up to 0.5, 32 changes of volume by 0.6 Å³ and up to 3.8, with transition metals' the worst, and 18 bindings with a vacancy by 0.07 eV and up to 0.2, and all three heats at saturation were 0.3 to 0.7 eV too high; no compound was checked."}, "notes": ["One atom of Rh took the place of one of Ta or N in a supercell of 64 atoms that repeats every 9.7 Å, and the atoms were relaxed in the fixed cell. Each of two unlike sites was calculated.", "No site between the atoms was calculated. Each relaxation kept its starting symmetry, so a lower form with less would have been missed. Zero-point motion and the entropy of vibrations are left out.", "The values leave out spin–orbit coupling.", "The remaining notes are on the crystal's structure and ground state.", "A real form can lie above another if it is made at high pressure or temperature. DFT can also misrank two forms, as r²SCAN puts rutile above anatase, and hcp Co above bcc."], "structure": {"cell": {"a": 2.936, "c": 2.885}, "sites": [["Ta", "1a", 0, 0, 0], ["N", "1d", "1/3", "2/3", 0.5]], "relaxed_in": "r²SCAN", "starting_structure": "a measured one from the Crystallography Open Database"}, "values": {"replaces": "Ta", "heat_of_solution_from_its_element_eV": 2.51, "chemical_potential_of_the_replaced_atom_for_that_heat_from_its_element_eV": -1.59, "heat_of_solution_at_saturation_eV": 2.85, "change_of_volume_Å3_per_solute_atom": 0.2, "solute_moment_μB": 0.6}, "ground_state": {"method": "r²SCAN", "program": "dft", "energy_above_hull_meV_per_atom": 22, "magnetic_order": "none"}, "notes_on_the_results": {"notes": ["Its heat of solution on Ta is 2.51 eV, counted from fcc Rh (space group Fm-3m). That is for the growth of the host that favours the solute most, with a chemical potential, counted from the element at 0 K, of −1.59 eV for Ta, in equilibrium with solid Ta₃N₅ from the Materials Project. It would be 7.26 eV on N, in the growth that favours each. So those differences aren't site preferences. In a growth in which the host is poorest in Ta, the Rh prefers the site of Ta to that of N by 5.90 eV. In a growth in which the host is poorest in N, the Rh prefers the site of Ta to that of N by 3.59 eV. At saturation the heat on Ta is 2.85 eV, with chemical potentials, counted from the elements at 0 K, of −0.34 eV for Rh and −1.59 eV for Ta, in equilibrium with solid Ta₃N₅ from the Materials Project and solid TaRh₃ from the Materials Project. The higher that is, the less dissolves.", "Relaxing moves the nearest atoms: 6 N by 0.13 Å outwards on average. By the cell's stress and the host's bulk modulus, each atom of Rh would hardly change the crystal's volume, by 0.2 Å³. The Rh has a moment of 0.62 μB. A real solute's may fluctuate or be screened, which this calculation can't show, and its size and heat depend on it. The cell has a net moment of 1.01 μB, along the solute's.", "The remaining notes are on the crystal's structure and ground state.", "The crystal lies 22 meV per atom above another structure of this formula, a measured one (COD 2106407) in space group P-62m."]}, "run_times": {"this_property": ["Choice of a supercell: 3 s on 16 vCPUs (Intel Xeon).", "r²SCAN single point, 3 runs (2 atoms, 6,912 k-points): 11 to 13 s each on 4 vCPUs (Intel Xeon), summing to 36 s.", "r²SCAN single point, 4 runs (64 atoms): from 65 s (3×3×3 k-mesh, spin-polarised) to 7.4 min (6×6×6 k-mesh, spin-polarised) on 16 vCPUs (AMD EPYC), summing to 12 min.", "r²SCAN relaxation in a fixed cell, 5 runs (64 atoms, 3×3×3 k-mesh): from 44 s (4 steps) to 2.1 min (spin-polarised, 5 steps) on 16 vCPUs (AMD EPYC), summing to 5.5 min.", "Together these used 4.8 vCPU-hours.", "Its runs, timed or not, include those on the perfect crystal, but not any shared ones behind its elements' energies and its competing phases."]}}